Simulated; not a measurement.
{"formula": "Ga3AlP4", "space_group": "P-43m", "property": "Seebeck coefficient against doping and temperature", "of": {"carriers": "electrons"}, "method": {"name": "Boltzmann equation at a constant relaxation time, on HSE06's bands with spin–orbit coupling, as our own script fitted them to its levels and r²SCAN's", "program": "The DFT code and BoltzTraP2 26.3.1"}, "notes": ["BoltzTraP2 interpolated the bands from 174 k-points that symmetry leaves distinct, and misses further points near the edges by about 1 meV.", "Each mass is that of one parabolic band with as many electrons and the same conductivity or Seebeck coefficient.", "While one sign of carrier conducts, the coefficient depends on how the relaxation time changes with energy, and not on its length. The second set of values has scattering in proportion to the density of states, which in doped crystals missed measurements by more, nearly always falling short, and sometimes had the wrong sign.", "Doping only moves the Fermi level in the static crystal's bands, which is crude at 10²¹ per cm³. Phonon drag and polarons are left out, and whether the crystal can be so doped or so heated isn't calculated.", "The remaining notes are on the crystal's structure and ground state.", "The gap in r²SCAN is typically 20 to 30% too narrow, by our tests."], "caution": "Some of these results are doubtful; see the notes after them.", "values": {"net_doping_per_cm3": [1e+18, 1e+19, 1e+20, 1e+21], "seebeck_coefficient_microvolt_per_K": {"300 K": [-518, -321, -138, -44], "600 K": [-606, -408, -218, -86], "900 K": [-668, -470, -277, -125]}, "seebeck_coefficient_with_scattering_by_density_of_states_microvolt_per_K": {"300 K": [-477, -282, -106, -19], "600 K": [-560, -362, -173, -44], "900 K": [-611, -413, -220, -71]}, "conductivity_over_relaxation_time_1e18_per_ohm_m_s": {"300 K": [0.073, 0.73, 6.9, 57], "600 K": [0.066, 0.66, 6.4, 58], "900 K": [0.063, 0.63, 6.2, 58]}, "fermi_level_above_the_conduction_band_bottom_eV": {"300 K": [-0.1, -0.03, 0.05, 0.27], "600 K": [-0.24, -0.12, 0.01, 0.26], "900 K": [-0.41, -0.23, -0.04, 0.24]}, "conductivity_mass_in_electron_masses": {"300 K": [0.39, 0.39, 0.41, 0.5], "600 K": [0.42, 0.43, 0.44, 0.49], "900 K": [0.45, 0.45, 0.46, 0.49]}, "seebeck_mass_in_electron_masses": {"300 K": [1.2, 1.2, 1.2, 1.5], "600 K": [1.2, 1.2, 1.2, 1.5], "900 K": [1.3, 1.3, 1.3, 1.6]}, "highest_power_factor_over_relaxation_time_1e10_W_per_m_K2_s": {"300 K": 13, "600 K": 43, "900 K": 91}, "doping_at_that_power_factor_per_cm3": {"300 K": 8e+19, "600 K": 1e+21, "900 K": 1e+21}, "seebeck_coefficient_at_that_power_factor_microvolt_per_K": {"300 K": -151, "600 K": -86, "900 K": -125}, "with_a_coefficient_of_at_least_100_microvolt_per_K": {"highest_power_factor_over_relaxation_time_1e10_W_per_m_K2_s": {"600 K": 39}, "doping_at_that_power_factor_per_cm3": {"600 K": 7e+20}, "seebeck_coefficient_at_that_power_factor_microvolt_per_K": {"600 K": -101}}, "gap_of_these_bands_eV": 2.26}, "structure": {"cell": {"a": 5.46}, "sites": [["Ga", "3c", 0, 0.5, 0.5], ["Al", "1a", 0, 0, 0], ["P", "4e", 0.25, 0.25, 0.25]], "relaxed_in": "r²SCAN", "starting_structure": "an ordered model of a disordered alloy, made by putting other elements into a structure from the Materials Project or the Crystallography Open Database and relaxing it with the learned potential PET-OMat"}, "ground_state": {"method": "r²SCAN", "program": "dft", "energy_above_hull_meV_per_atom": 3, "magnetic_order": "none"}, "notes_on_the_results": {"notes": ["The bands are r²SCAN's, corrected by a fit to HSE06's own levels at 54 k-points. Near the edges the fit misses a point that is left out of it by about 3 meV, on average.", "The bands have a gap of 2.26 eV, against a gap of 1.86 eV in r²SCAN with spin–orbit coupling.", "Within 0.3 eV of their bottom, the conduction bands have minima at a point near k = (0.1, 0, 0) (6 valleys), at Γ (one valley, shared by 2 bands, 0.02 eV higher), at Γ (one valley, shared by 2 bands, 0.21 eV higher) and at R (one valley, shared by 3 bands, 0.27 eV higher). Here k is in the reciprocal axes of the conventional cell. Valleys with a barrier of under 15 meV between them count as one.", "The highest power factor is sought among the dopings of 10¹⁷ to 10²¹ per cm³ that give the coefficient the carriers' own sign, and leave the Fermi level within 0.5 eV of the gap. At 600 and 900 K it is still rising at one of those limits. At 600 K its coefficient is under 100 μV/K in size, so the carriers' own conduction of heat would leave a poor thermoelectric."], "on_the_method": {"known_error": "In our only tests with gaps over 1 eV in r²SCAN, on three oxides and TiCoSb, whose gaps reach 2.2 eV, it fell short of all 14 measured coefficients, typically by a third."}}, "run_times": {"this_property": ["r²SCAN+SOC single point with band energies, 3 runs (8 atoms, 54 k-points): from 11 s (bands at 6 k-points) to 20 s (bands at 23 k-points) on 4 vCPUs (AMD EPYC), summing to 47 s.", "r²SCAN+SOC single point with band energies, 2 runs (8 atoms, 54 k-points): 15 s (bands at 70 k-points) and 18 s (bands at 90 k-points) on 16 vCPUs (AMD EPYC).", "Gaussian-process model of a hybrid's correction to the bands, 3 runs: 1 to 2 s each on 4 vCPUs, summing to 5 s.", "HSE06+SOC single point with band energies, 2 runs (8 atoms, 32 k-points, light settings): 81 s (bands at 20 k-points) and 2.3 min (bands at 28 k-points) on 16 vCPUs (AMD EPYC).", "BoltzTraP2, band interpolation and Boltzmann transport (8 atoms, 22 bands, 174 irreducible k-points): 13 s on 4 vCPUs (AMD EPYC).", "BoltzTraP2, band interpolation and search for valleys (8 atoms, 22 bands, 174 irreducible k-points): 14 s on 4 vCPUs (AMD EPYC).", "Together these used 73 vCPU-minutes."]}}